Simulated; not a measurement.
{"formula": "Au2AlBi", "space_group": "R-3m", "property": "Mössbauer parameters", "of": {"nucleus": "197Au"}, "method": {"name": "r²SCAN", "program": "dft", "known_error": "Those of linear gold(I) were 11 to 38% too small, and those of square-planar gold(III) up to 1.9 mm/s off, most of all where the measured one is near zero."}, "notes": ["Spin–orbit coupling is left out, which can move the gradients at and beside Au and Bi. In our tests it moved some heavy elements' by next to nothing, and Bi's in Bi₂Se₃ by over half.", "The line was fitted to shifts from −1.47 to +2.45 mm/s, so one outside that range may be further off."], "values": {"sites": {"Au": {"isomer_shift_mm_per_s": null, "quadrupole_splitting_mm_per_s": 0.45, "Vzz_1e21_V_per_m2": 4.25, "asymmetry": 0, "Vzz_axis": "along c"}}}, "structure": {"cell": {"a": 4.247, "c": 16.448}, "sites": [["Au", "6c", 0, 0, 0.2798], ["Al", "3a", 0, 0, 0], ["Bi", "3b", 0, 0, 0.5]], "relaxed_in": "r²SCAN", "starting_structure": "a calculated one from the Alexandria database"}, "ground_state": {"method": "r²SCAN", "program": "dft", "energy_above_hull_meV_per_atom": 107, "magnetic_order": "none"}, "notes_on_the_results": {"notes": ["The parameters are for atoms at rest. Velocities are for the γ ray of 77.3 keV. The splitting has the sign of eQVzz, for the ground level's tabulated quadrupole moment Q of +547 mb (Stone, IAEA, INDC(NDS)-0833, 2021).", "At Au the isomer shift comes out as +3.90 mm/s.", "By Löwdin's projections in the DFT code, Au's d orbitals hold 9.63 electrons, and dxy + dx²−y² − (dxz + dyz)/2 − dz² is −0.06, with z along the axis of Vzz. These counts move charge from anions to cations, so they compare only between sites with like neighbours, and to about 0.03 electron. A positive imbalance makes Vzz more positive, but uneven p orbitals, which aren't counted, often outweigh it.", "The isomer shift is against a source in Pt, from the density at the nucleus by a straight line that is fitted to the measured shifts of 12 sites. It misses those by nearly a fifth of their range, so the shift isn't given as a value."]}, "run_times": {"this_property": ["r²SCAN single point with electric field gradients (4 atoms, 12,544 k-points): 2.4 min on 4 vCPUs (Intel Xeon).", "r²SCAN single point with electric field gradients on a coarser k-mesh as a check (4 atoms, 5,324 k-points): 1.7 min on 4 vCPUs (Intel Xeon).", "r²SCAN single point (4 atoms, 2,560 k-points): 14 s on 4 vCPUs (AMD EPYC).", "Together these used 17 vCPU-minutes."]}}